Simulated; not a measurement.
{"fragment": "Si2H6", "formula": "Si2H6", "covered_by": "Me-amd*, 5 in the cell, or 3.2 a nm²", "abbreviations": {"Me-amd": "N,N'-dimethylacetamidinate, C4H9N2"}, "face": "CoSi(100)", "about": "Part of a network of reactions for the thermal atomic layer deposition of CoSi on itself. The slab was cut from the crystal at rev-vdW-DF2's lattice (a = 4.419 Å), and is 7.5 Å thick, with its lowest 50% of atoms held and Co and Si outermost. In rev-vdW-DF2 it had the lowest surface energy, by only 1 to 3%, of 29 endings of 6 low-index faces that aren't polar, each in its smallest cell, at chemical potentials midway between those of the film's equilibria with its two neighbouring solids. In rev-vdW-DF2's tests of this slab with Cl, CO and an adatom, a finer k-mesh than the energies' moved an energy of adsorption by up to 0.008 eV (0.5%), a wider cell (where the site was the same) by 0.005 eV (0.3%), and more held layers by 0.01 eV (0.7%), where the percentages are of those energies' mean size. The clean slab has no moment in rev-vdW-DF2, but r²SCAN+rVV10 has a magnetic state that is 20 meV an atom lower, which isn't used.", "method": "Plane-wave PAW DFT in our DFT code. rev-vdW-DF2 made the structures and vibrations, from starts that learned potentials proposed, and r²SCAN+rVV10, optB88-vdW and RPBE are single points on those structures. optB88-vdW is close kin to rev-vdW-DF2, so their agreement shows little. RPBE has no dispersion, so it binds large fragments too weakly, to the slab and to each other. A star marks what is adsorbed. Energies are electronic, with no zero-point energy unless they say so. PET-MAD ran with D3 dispersion. The slab is Co64Si64, with its lowest 64 atoms held, in a cell of 1.56 nm² by 27.5 Å, with a dipole correction. Its k-mesh is 2×2 shifted for structures and 2×2 shifted for energies, which are extrapolated from a Gaussian smearing of 0.2 eV. Each energy had a search for lower electronic states. rev-vdW-DF2's also tested for a magnet, and the other methods have spin only where it found one. In a bond or a structure the slab's atoms are marked (s) and the layer's (l), and z is from the slab's highest atom under the layer alone. Atoms count as bonded within 1.22 times the sum of their covalent radii plus 0.1 Å, and hollows of different stacking aren't told apart. Wavenumbers are with the slab held still, so by the reduced mass the stretch of a bond to one of its atoms is too low, by up to about half where that atom is much the lighter. The layer is held still too, so the stretch of a heavy atom's bond to one of its light atoms can be several times too low. The layer's copies are spectators, and whatever the equation names is added to them. Every structure has that same count, which stay whole on the slab but are arranged anew, and its energy is taken against the layer alone, as its own search arranged it, which needn't be the lowest way. What is added can squeeze the spectators into the rest of a small cell, which can cost more than on a wide face at this coverage. Only a metal atom that is added, bare or in a complex, may bond to spectators, and not if one of its ligands is their like. Any other bond to one counts as another species, and so as another step. Whether such a layer would form, or last at a process's temperature, isn't tested here.", "the_layer_alone_in_rev-vdW-DF2": {"copies_by_their_bonds": {"N to 1 Co; N to 1 Si": 5}}, "known_errors": ["Against 9 binding energies of H, O and small molecules on Ru, Rh and Ir, derived from measurements, the mean absolute error was 0.33 eV (29% of the mean size) in rev-vdW-DF2, 0.49 (43%) in r²SCAN+rVV10, 0.33 (29%) in optB88-vdW and 0.29 (25%) in RPBE. In rev-vdW-DF2, all of them were too strong. RPBE's error is mostly that of NH₃ and two alkanes, which it binds too weakly or not at all. In rev-vdW-DF2, 7 differences between them of over 0.2 eV (0.61 on average) were 25% off, and 100% had the right sign. So rev-vdW-DF2 missed our pass mark (0.2 eV and 25%, with differences under 50% off and 85% right in sign). Trends between faces are barely tested. No measured case had a halogen, a precursor or a large ligand, or was on Mo or a compound.", "That check is of clean faces. Among spectators only two values were checked, water's binding among O on Ru and CO's barrier to burning among O on Rh (with 0.44 of a layer, against the measured 0.5), and the mean absolute error was 0.18 eV (20% of the mean size) in rev-vdW-DF2, 0.33 (37%) in r²SCAN+rVV10, 0.18 (21%) in optB88-vdW and 0.27 (30%) in RPBE. These are too few for a pass.", "A lower arrangement may exist. A fragment that is no step's reactant has seldom had such a start.", "Of 161 random states and tops on covered faces, a search twice as long from another seed found one lower by over 0.1 eV for 29 (18%), by 1.12 eV at most, and only a higher one for 25. It found one for 1 of the 2 that had none.", "In 14 random cases with no spin in the narrower cells, VASP's r²SCAN+rVV10 gave the saddles' heights over their two ends within 0.008 eV of this program's on average (1.0% of their mean size), and 0.04 eV at worst."], "search": "The learned potential PET-MAD relaxed 56 starts, and then 32 changes to the lowest. The starts brought the free molecule down onto the layer or into a hole in it, or took its poses from the clean face, so a lower form may lie behind a barrier. Some were set aside, as it broke up (11 starts); it bonded to a spectator (4 starts); two spectators came within bonding distance (1 start); a spectator rose out of contact with the slab (1 start). Another learned potential relaxed the lowest again. DFT relaxed 5 of the proposed structures.", "reaction": "Si2H6(g) → Si2H6*", "its_energy_eV": {"covered": {"rev-vdW-DF2": -0.97, "r²SCAN+rVV10": -1.37, "optB88-vdW": -0.81, "RPBE": 1.02, "range": "2.39 eV, 229% of their mean size (0.56 eV without RPBE)", "signs": "differ, but only by RPBE's"}, "clean": {"rev-vdW-DF2": -2.26, "r²SCAN+rVV10": -2.67, "optB88-vdW": -2.06, "RPBE": -1.33}}, "rise_from_the_clean_face_eV": {"rev-vdW-DF2": 1.29, "r²SCAN+rVV10": 1.3, "optB88-vdW": 1.25, "RPBE": 2.35, "range": "1.10 eV, 71% of their mean size (0.05 eV without RPBE)", "signs": "agree"}, "entrance": "PET-MAD pressed the molecule through the layer onto the slab and lifted it off in several ways, and DFT relaxed only the highest point of the lowest one or two, with the height of its centre held and springs that keep its bonds from stretching far, which can raise it. A point whose layer then moved by over 0.8 Å is passed over, so the easiest way in may be lower. It lay 6.3 Å from the slab, and at -0.17 eV against the free molecule in rev-vdW-DF2. So no clear barrier over the gas was seen, but the potential may hide one further in. The layer moved by up to 0.4 Å in that relaxation, so a point further in may lie higher.", "in_rev-vdW-DF2": {"bonded": "Si to 1 Co and 1 Si (×2); H to 1 Co (×2)", "bonded_on_the_clean_face": "Si to 1 Co and 1 Si (×2); H to 1 Co (×2)", "bonds_to_the_slab_Å": {"Si1–Co(s)": [2.26], "Si1–Si(s)": [2.68], "H3–Co(s)": [1.53], "Si5–Co(s)": [2.37], "Si5–Si(s)": [2.49], "H8–Co(s)": [1.51]}, "own_bonds_Å": {"Si1–H2": 1.52, "Si1–H3": 1.78, "Si1–H4": 1.49, "Si1–Si5": 2.56, "Si5–H6": 1.52, "Si5–H7": 1.5, "Si5–H8": 1.78}, "bader_charge_e": -0.23, "bader_charges_e": {"Si1": 1.58, "H2": -0.65, "H3": -0.35, "H4": -0.65, "Si5": 1.5, "H6": -0.65, "H7": -0.65, "H8": -0.36}, "work_function_eV": {"the_layer_alone": 2.56, "with_it": 2.78}, "wavenumbers_cm-1": "131 157 206 256 269 314 406 445 453 497 591 649 713 713 902 917 930 965 1820 1881 1994 2004 2133 2198", "to_the_nearest_spectators_Å": ["H4–H(l) 1.92", "H7–H(l) 2.42", "Si1–H(l) 2.51"], "structure_Å": "Si1 0.00 0.00 1.95; H2 0.70 0.54 3.19; H3 1.61 0.07 1.20; H4 -0.25 -1.40 2.37; Si5 -2.02 1.57 1.98; H6 -1.67 2.29 3.26; H7 -3.21 0.74 2.36; H8 -2.70 3.13 1.43; Si(s) -1.25 0.83 -0.27; Co(s) 0.87 -0.09 -0.14; Co(s) -2.31 2.84 -0.01; H(l) -1.47 -2.26 3.57; H(l) -4.60 -0.85 3.52; H(l) 1.22 2.20 1.96"}, "notes": ["Some of the clean face's values are from a cell of another width."], "doubts": ["Some of these results are doubtful; see the notes after them."], "notes_on_the_results": {"doubts": ["On PET-MAD 17 of 56 starts of Si2H6* broke up, so it may split where it reaches the slab, as most of those starts put it in a ready hole in the layer. Its state is only the lowest that stayed whole.", "In rev-vdW-DF2 1 of 3 starts of Si2H6* on the clean face didn't stay as they were. The lowest of those became SiH3SiH2* + H*, 0.05 eV above the given state, which may be short-lived.", "On PET-MAD 16 of 40 starts of Si2H6* on the clean face broke up, so it may split as it lands. Its state is only the lowest that stayed whole."]}, "run_times": ["a search for a fragment's layers with the learned potential PET-MAD (248 atoms): 10,028 s on 16 vCPUs (AMD EPYC).", "anneals by molecular dynamics, and relaxations with a learned potential, and not DFT (203 atoms): 44 s on one shared H100.", "relaxations with a learned potential, and not DFT, 2 runs (203 to 211 atoms): 2 to 3 s each on one shared H100.", "rev-vdW-DF2 relaxation of a slab in our DFT code, 9 runs (203 to 211 atoms): 423 to 987 s each on 16 vCPUs (AMD EPYC, Intel Xeon).", "rev-vdW-DF2 single point on a slab in our DFT code, with a search for lower electronic states, 7 runs (203 to 211 atoms): 77 to 4,080 s each on 16 vCPUs (AMD EPYC, Intel Xeon).", "a search for a fragment's poses with the learned potential PET-MAD (136 atoms): 817 s on 16 vCPUs (AMD EPYC).", "a search for a fragment's poses among spectators with the learned potential PET-MAD (211 atoms): 2,252 s on 16 vCPUs (Intel Xeon).", "r²SCAN+rVV10 single point on a slab in our DFT code, with a search for lower electronic states, 4 runs (203 to 211 atoms): 268 to 444 s each on 16 vCPUs (AMD EPYC, Intel Xeon).", "optB88-vdW single point on a slab in our DFT code, with a search for lower electronic states, 4 runs (203 to 211 atoms): 87 to 118 s each on 16 vCPUs (AMD EPYC).", "RPBE single point on a slab in our DFT code, with a search for lower electronic states, 4 runs (203 to 211 atoms): 48 to 136 s each on 16 vCPUs (AMD EPYC, Intel Xeon).", "rev-vdW-DF2 force constants of an adsorbate by finite differences in our DFT code, 2 runs (211 atoms): 854 to 1,053 s each on 16 vCPUs (Intel Xeon).", "rev-vdW-DF2 relaxation with a molecule's height held in our DFT code, with the learned potential PET-MAD choosing the steps, 2 runs (211 atoms): 231 to 460 s each on 16 vCPUs (AMD EPYC, Intel Xeon)."]}